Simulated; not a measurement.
{"formula": "Tb3NiSi2", "space_group": "Pnma", "property": "surface energy and work function", "of": {"face": "(1 0 1)", "termination": "Tb, with Tb at 0.38 Å and TbSi at 1.36 Å beneath it as cut"}, "method": {"name": "r²SCAN on a slab", "program": "our DFT code", "known_error": "In our r²SCAN tests on four faces of Fe and Ni, work functions were 0.25 to 1.0 eV too low, and Fe's mean surface energy matched measurement; other magnets' are untested."}, "notes": ["The slab was started in the crystal's magnetic order, and no other was tried at the face.", "The surface stress is rough: in our test on one face of a metal, it went from 0.8 to 1.9 N/m with the mesh and the thickness.", "The slab is bare and stoichiometric. A learned potential (PET-OMat) chose its cut and starting positions, from which r²SCAN relaxed it. A reconstruction may have been missed, and no other thickness was tried.", "The remaining notes are on the crystal's structure and ground state.", "Tb is calculated as trivalent, with its 4f electrons held in the core, so their moment and levels are left out. Its PAW file is pslibrary's, regenerated with an added f projector that was set by agreement with VASP."], "caution": "The crystal's structure or ground state is in some doubt; see the notes after the results.", "structure": {"cell": {"a": 11.323, "b": 4.119, "c": 11.301}, "sites": [["Tb", "4c", 0.0598, 0.25, 0.1251], ["Tb", "4c", 0.2149, 0.25, 0.8034], ["Tb", "4c", 0.3823, 0.25, 0.0576], ["Ni", "4c", 0.1285, 0.25, 0.3652], ["Si", "4c", 0.3021, 0.25, 0.493], ["Si", "4c", 0.4741, 0.25, 0.8137]], "relaxed_in": "r²SCAN", "starting_structure": "a calculated one from the Materials Project", "slab": {"atoms": 48, "thickness_A": 16.0, "surface_cell": {"a": 4.12, "b": 16.0, "gamma": 90.0}}}, "values": {"surface_energy_J_per_m2": 1.07, "work_function_eV": 2.97, "tensile_surface_stress_averaged_over_directions_N_per_m": 0.8, "outer_atoms_move_out_from_slab_middle_A": {"Tb": -0.1}}, "ground_state": {"method": "r²SCAN", "program": "our DFT code", "energy_above_hull_meV_per_atom": 0, "magnetic_order_without_4f_moments": "ferromagnetic", "kind_of_order_is_decided_in_this_method": false}, "notes_on_the_results": {"notes": ["The cut breaks 15.2 Tb–Tb (3.63 to 3.75 Å) and 12.1 Tb–Si (2.99 to 3.21 Å) bonds per nm², besides 3.0 Tb–Si (3.64 Å) contacts, for the two new faces together.", "The remaining notes are on the crystal's structure and ground state.", "The magnetic order is undecided, since a rougher run with opposed spins, which are slight within the atomic spheres, ended near or below parallel spins and wasn't followed up. DFT often gives a metal weak moments, outside its 4f shells, that the real one lacks, so this one's may not be real. In the real crystal, ordered 4f spins can induce such weak moments, and set their order."]}, "run_times": {"this_property": ["The learned potential PET-OMat, first guess at the structure, which DFT may not use (24 atoms): 8 s on 4 vCPUs (AMD EPYC).", "The learned potential PET-OMat, screening and relaxations of candidate slabs, 3 runs (at most 96 atoms): from 62 s (1 face) to 3.9 min (13 faces) on 16 vCPUs (AMD EPYC), summing to 6.1 min.", "Our DFT code, r²SCAN relaxation in a fixed cell (48 atoms, 27 k-points, spin-polarised, cell with vacuum, 7 steps): 19 s on one H100 GPU.", "Our DFT code, r²SCAN relaxation in a fixed cell, 2 runs (24 atoms, 36 k-points, spin-polarised, cell with vacuum): 74 s (6 steps) and 2.8 min (5 steps) on 16 vCPUs.", "Our DFT code, r²SCAN single point, 2 runs (spin-polarised): 9 s (24 atoms, 504 k-points) and 22 s (48 atoms, 56 k-points, cell with vacuum) on one H100 GPU.", "Our DFT code, r²SCAN single point, 3 runs (24 atoms, spin-polarised): from 2.4 min (70 k-points, cell with vacuum) to 4.2 min (420 k-points) on 16 vCPUs (Intel Xeon), summing to 9.1 min.", "Our DFT code, r²SCAN single point (24 atoms, 70 k-points, spin-polarised, cell with vacuum): 13 min on 4 vCPUs (Intel Xeon 6975P-C).", "Together these used 6.0 vCPU-hours and 50 s of an H100.", "These runs were for 3 cuts of its faces together."]}}